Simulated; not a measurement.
{"formula": "Ti2Nb5Rh", "space_group": "Pbam", "property": "electric field gradients and quadrupole couplings", "method": {"name": "r²SCAN", "program": "dft", "known_error": "In our tests on 74 crystals, 83 quadrupole couplings of various elements lay typically 10% from the measured ones, and within 25% four times in five, though small ones can be far off."}, "notes": ["The gradients are for atoms at rest. Vzz is the tensor's principal value of largest size. A coupling is the size of eQVzz/h, for the isotope's tabulated quadrupole moment Q (Stone, IAEA, INDC(NDS)-0833, 2021). A site's number counts its element's sites in the structure's order."], "caution": "Some of these results are doubtful; see the notes after them.", "structure": {"cell": {"a": 6.464, "b": 13.024, "c": 3.24}, "sites": [["Ti", "4g", 0.2312, 0.3811, 0], ["Nb", "2b", 0, 0, 0.5], ["Nb", "4g", 0.2408, 0.1247, 0], ["Nb", "4h", 0.0176, 0.7501, 0.5], ["Rh", "2d", 0, 0.5, 0.5]], "relaxed_in": "r²SCAN", "starting_structure": "a calculated one from the Alexandria database"}, "values": {"sites": {"Ti": {"Vzz_1e21_V_per_m2": -0.13, "asymmetry": 0.64, "isotope": "49Ti", "quadrupole_coupling_size_MHz": 0.794, "highest_NQR_line_MHz": 0.163}, "Nb1": {"Vzz_1e21_V_per_m2": 5.64, "asymmetry": 0.51, "Vzz_axis": "along a", "isotope": "93Nb", "quadrupole_coupling_size_MHz": 43.6, "highest_NQR_line_MHz": 7.12}, "Nb2": {"Vzz_1e21_V_per_m2": 4.63, "asymmetry": 0.25, "Vzz_axis": "at 36° to its shortest bond (to Nb)", "isotope": "93Nb", "quadrupole_coupling_size_MHz": 35.9, "highest_NQR_line_MHz": 5.95}, "Nb3": {"Vzz_1e21_V_per_m2": 3.21, "asymmetry": 0.09, "Vzz_axis": "at 63° to its shortest bond (to Nb)", "isotope": "93Nb", "quadrupole_coupling_size_MHz": 24.8, "highest_NQR_line_MHz": 4.13}, "Rh": {"Vzz_1e21_V_per_m2": 8.26, "asymmetry": 0.73}}}, "ground_state": {"method": "r²SCAN", "program": "dft", "energy_above_hull_meV_per_atom": 67, "magnetic_order": "none"}, "notes_on_the_results": {"notes": ["By Löwdin's projections, Nb1's d orbitals hold 4.47 electrons, and dxy + dx²−y² − (dxz + dyz)/2 − dz² is −0.02, with z along the axis of Vzz; Nb2's d orbitals hold 4.37 electrons, and dxy + dx²−y² − (dxz + dyz)/2 − dz² is −0.18, with z along the axis of Vzz; Nb3's d orbitals hold 4.44 electrons, and dxy + dx²−y² − (dxz + dyz)/2 − dz² is −0.01, with z along the axis of Vzz. These counts move charge from anions to cations, so they compare only between sites with like neighbours, and to about 0.03 electron. A positive imbalance makes Vzz more positive, but uneven p orbitals, which aren't counted, often outweigh it.", "At Ti and Rh, a coarser mesh of k-points may change the gradient by up to a quarter, or by 0.04 × 10²¹ V/m² where it is small."]}, "run_times": {"this_property": ["r²SCAN single point with electric field gradients, 2 runs (16 atoms): 15 s (704 k-points) and 23 s (324 k-points) on 16 vCPUs.", "r²SCAN single point (16 atoms, 324 k-points): 34 s on 16 vCPUs (Intel Xeon).", "Together these used 19 vCPU-minutes."]}}